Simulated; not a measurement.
{"formula": "Sn3As2Te2S4", "space_group": "R-3m", "property": "relaxed structure and formation energy", "method": {"name": "r²SCAN+rVV10", "program": "dft", "known_error": "On layered crystals in our tests, it missed measured formation enthalpies by 0.08 eV per atom and volumes by 1.9% on average. Its competing phases and elements may have used any of our builds. Put on one zero, their energies agreed within 0.13 meV per atom in nine of ten, but about one magnetic run in fifty ended in another state."}, "notes": ["A learned potential took the relaxation's first steps, and DFT finished it. No distortion of lower symmetry was looked for, except any that an order of spins or orbitals brings, so the crystal may be unstable against one.", "The values with spin–orbit coupling rest on a further run, with no atom moved. All the others leave it out.", "The hull is built from a list of measured and predicted phases of these elements, in the same method. Most of those were relaxed by a learned potential and then loosely by DFT, which in a few left the potential's cell as it was.", "A label such as Sn1 counts that element's sites, in the structure's order.", "Our list of phases has no other structure of this formula, so none was compared.", "Its two gaps alone don't show whether spin–orbit coupling has inverted the bands."], "caution": "Some of these results are doubtful; see the notes after them.", "structure": {"cell": {"a": 3.999, "c": 59.01}, "sites": [["Sn", "3a", 0, 0, 0], ["Sn", "6c", 0, 0, 0.2751], ["As", "6c", 0, 0, 0.4461], ["Te", "6c", 0, 0, 0.1939], ["S", "6c", 0, 0, 0.0856], ["S", "6c", 0, 0, 0.3622]], "relaxed_in": "r²SCAN+rVV10", "before_relaxation": {"source": "a calculated one, made by putting other elements into a structure from the Materials Project or the Crystallography Open Database and relaxing it with the learned potential PET-OMat", "space_group": "R-3m", "cell": {"a": 4.028, "c": 60.285}, "sites": [["Sn", "3a", 0, 0, 0], ["Sn", "6c", 0, 0, 0.2757], ["As", "6c", 0, 0, 0.4448], ["Te", "6c", 0, 0, 0.1956], ["S", "6c", 0, 0, 0.0852], ["S", "6c", 0, 0, 0.3619]]}}, "values": {"formation_energy_eV_per_atom": -0.251, "energy_above_hull_meV_per_atom": 87, "cohesive_energy_eV_per_atom": 3.33, "band_gap_eV": 0.13, "gap_is_direct": false, "least_direct_gap_eV": 0.14, "density_g_per_cm3": 5.42, "volume_Å3_per_atom": 24.76, "magnetic_order": "none", "formation_energy_with_spin_orbit_eV_per_atom": -0.243, "band_gap_with_spin_orbit_eV": 0.08, "least_direct_gap_with_spin_orbit_eV": 0.12, "dimensions_of_bonding": 2, "is_polar": false, "nearest_neighbours_Å": {"As–Te": 2.79, "As–S": 2.81, "Sn–S": 2.82}, "neighbours": {"Sn1": "6 S at 2.87 Å [SnS₆ octahedron]", "Sn2": "6 S (3 at 2.82 and 3 at 2.89 Å) [SnS₆ octahedron]", "As": "3 Te at 2.79 Å and 3 S at 2.81 Å", "Te": "3 As at 2.79 Å", "S1": "3 As at 2.81 Å and 3 Sn at 2.82 Å", "S2": "6 Sn (3 at 2.87 and 3 at 2.89 Å)"}, "shortest_distances_of_other_pairs_Å": {"Sn–Sn": 4.0}, "lowest_mixture_of_other_formulas": [{"formula": "SnS2", "space_group": "P-3m1", "share_of_atoms": 0.545, "formation_energy_eV_per_atom": -0.521, "structure_is_from": "the Materials Project"}, {"formula": "Sn3Te4", "space_group": "R-3m", "share_of_atoms": 0.212, "formation_energy_eV_per_atom": -0.252, "structure_is_from": "Alexandria"}, {"formula": "As", "share_of_atoms": 0.141}, {"formula": "As2Te3", "space_group": "C2/m", "share_of_atoms": 0.101, "formation_energy_eV_per_atom": -0.007, "structure_is_from": "the Materials Project"}], "energy_above_that_mixture_meV_per_atom": 87}, "notes_on_the_results": {"notes": ["With a gap as narrow as this crystal's, r²SCAN+rVV10 can put the wrong valley lowest, as it does in Ge.", "Through its 6 S, Sn1 shares edges with 12 Sn, and corners with 6 Sn (Sn–S–Sn 180°). Through its 6 S, Sn2 shares edges with 9 Sn, and corners with 3 Sn (Sn–S–Sn 180°). Through its 3 As, Te shares corners with 6 Te (Te–As–Te 91°).", "The strongest bonds, judged by their lengths, form layers, and the shortest contact between those is Te–Te at 3.96 Å.", "The formation energy is relative to grey Sn, grey As, trigonal Te and orthorhombic S₈.", "No moments survive from a start with parallel spins.", "The band gap is indirect, from a point near k = (0.02, 0.02, 1.5) to the zone-boundary point k = (0, 0, 1.5). At their nearest, the two edges' k-points lie 0.07 Å⁻¹ apart. The least direct gap lies at the zone-boundary point k = (0, 0, 1.5). Here k is in the reciprocal axes of the conventional cell.", "In r²SCAN+rVV10, a gap as narrow as this crystal's is often half the real one, or less."]}, "run_times": {"relaxation_and_ground_state": ["The learned potential PET-MAD, first guess at the structure, which DFT may not use (11 atoms): 11 s on 4 vCPUs (Intel Xeon).", "r²SCAN+rVV10 single point, 2 runs (11 atoms, 49 k-points): 5 s (spin-polarised) and 6 s on 4 vCPUs.", "r²SCAN+rVV10 relaxation, 2 runs (11 atoms): 21 s (196 k-points, 5 steps) and 30 s (100 k-points, 6 steps) on 4 vCPUs (Intel Xeon 6975P-C).", "r²SCAN+rVV10 single point with band energies, 6 runs (11 atoms, 100 k-points): from 8 s (bands at 29 k-points) to 29 s (bands at 64 k-points) on 4 vCPUs (Intel Xeon), summing to 1.7 min.", "r²SCAN+rVV10+SOC single point with band energies (11 atoms, 49 k-points, bands at 9 k-points): 21 s on 4 vCPUs (Intel Xeon 6975P-C).", "r²SCAN+rVV10+SOC single point with band energies (11 atoms, 49 k-points, with a search for the band edges over many further k-points): 22 s on 16 vCPUs (AMD EPYC).", "Together these used 19 vCPU-minutes."]}}